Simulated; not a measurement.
{"material": "amorphous SiO₂/largely crystalline HfO₂ with an oxide layer of 50% Ba and 50% Sc", "family": "dipole layers between amorphous silica and largely crystalline hafnia", "design": {"dopant": "Sc", "codopant": "Ba", "share": 50}, "added_cations_1e14_per_cm2": {"Ba": 3.63, "Sc": 3.63}, "method": "Learned potentials made this structure. NEP89 quenched the two films, and PET-MAD relaxed them, and then, with every mass set to 25 u, melted the middle of the stack at 5000 K, held it at 3200 K for 4.5 ps, cooled it to 1400 K in 9 ps and then to 100 K, and relaxed it. r²SCAN at 500 eV (PAW, Γ point, dipole correction) then relaxed it for up to 12 steps, towards 0.12 eV/Å. Atoms tagged 0 stayed where the potentials put them, and those tagged 2 moved as one body. The undoped stacks' and crystalline oxides' values were calculated beforehand in the DFT code, with the same PAW files. A threshold shift is the vacuum step of a blank, which is the same stack with a layer of HfO₂, less this stack's.", "check_against_measurements": "This method missed its check: for six elements, differences between mean shifts were 0.32 V off, where 0.25 was allowed and predicting no change gives 0.44. That supports a large change's direction, and not its size. The other quantities are unchecked. No measured shift was compared for Ba. Measured with Sc alone, in other stacks: −0.05 V for a whole film of its oxide, with fixed charge taken out (Adachi et al., ECS Transactions 11(4), 157, 2007).", "limits": "There is no silicon channel, gate metal or fixed charge, and the layer was put at the interface by hand. The potentials have no explicit long-range electrostatics. PET-MAD's energies favour large dipoles more than r²SCAN's do, so it probably exaggerates differences between layers. The slab's free faces can set its gap. The melt's height is fixed by an assumed volume for each oxide, which the added thickness mostly repeats.", "note": "This is one small glass. Its step scatters from glass to glass by 0.6 to 1.2 V, depending on the layer, so only the mean of many is a prediction. A state's shares are as the DFT code divides it among the atoms, and another division would give other shares.", "zero_of_the_shifts": "The blank only adds HfO₂ to HfO₂, which should shift nothing, yet its vacuum step lies 0.26 ± 0.05 V from that of the stack with no layer, for an unknown cause. So the zero of these shifts is unsure by about that much, and those from the blank were mostly more negative than the measured ones.", "threshold_shift_of_all_cells_V": {"mean": -0.88, "standard_error": 0.081, "cells": 128, "mean_from_the_stack_with_no_layer": -0.615}, "r2SCAN": {"vacuum_step_hafnia_less_silica_eV": -0.773, "slab_gap_eV": 4.339, "highest_filled_state_shares": {"O": 0.96, "Si": 0.0, "Hf": 0.04, "Sc": 0.0, "Ba": 0.0}, "lowest_empty_state_shares": {"O": 0.4, "Si": 0.0, "Hf": 0.6, "Sc": 0.0, "Ba": 0.0}, "threshold_shift_V": -0.887, "largest_force_left_eV_per_angstrom": 0.085, "dopants": {"Ba": {"effective_coordination_number": 5.71, "oxygen_bond_angstrom": 2.75, "share_of_its_oxygens_on_Si": 0.6, "share_of_its_oxygens_on_Hf": 0.56}, "Sc": {"effective_coordination_number": 4.69, "oxygen_bond_angstrom": 2.069, "share_of_its_oxygens_on_Si": 0.58, "share_of_its_oxygens_on_Hf": 0.58}}, "Si_O_Si_bridges": 37, "oxygens_on_one_Si": 22, "O_O_bonds": 0}, "structure_from_the_learned_potentials": {"cell_angstrom": [10.5, 10.5, 29.0], "elements": "O O O O O O Si O O O O Si O Si O O O O O O Si Si O O O Si O O Si Si O O Si O O O Si Si O O O Si O Si O Si O O O O O Si Si Si O O Si Si O Si O Si O Si O O O Si O O O Si O Hf Hf O O Hf O Hf Hf O O Hf O O Hf O O O O O Hf Hf Hf O O O O O O Hf O Hf O O O Hf O Hf O Hf Hf Hf O O Hf O O O O O O Hf O O O O O O O O Hf O O O Hf Hf O O Hf Hf O O O Sc Sc Ba O Sc O O Sc Ba Ba O Ba O O O O O", "tags": "011100101001001010101011100101000010110010110100011001110010010011011101122211221122222221111111222122221222111221111121211112221121122121222111111111111111111111", "positions_angstrom": [[5.513, 0.102, 5.539], [9.351, 2.244, 12.665], [10.406, 6.172, 12.254], [6.246, 7.172, 10.433], [1.048, 9.253, 6.303], [4.401, 6.578, 8.428], [4.294, 3.637, 9.657], [0.268, 1.223, 5.498], [6.942, 2.233, 11.655], [9.171, 1.807, 7.484], [7.974, 6.078, 5.37], [5.67, 1.304, 11.166], [6.774, 4.021, 6.348], [9.333, 6.546, 8.112], [1.332, 1.662, 13.356], [2.059, 8.61, 8.617], [0.126, 9.509, 18.175], [5.366, 3.629, 8.43], [9.858, 0.765, 9.964], [2.837, 3.448, 8.99], [5.142, 7.672, 9.412], [8.251, 4.642, 6.149], [4.505, 4.816, 10.777], [7.228, 2.937, 14.222], [3.591, 6.636, 12.691], [6.03, 10.327, 8.554], [4.247, 4.987, 6.386], [6.276, 0.238, 10.095], [10.263, 1.562, 8.637], [2.374, 8.697, 10.186], [8.074, 7.434, 7.557], [4.642, 2.486, 6.131], [9.298, 1.867, 5.864], [9.106, 3.44, 5.427], [0.297, 4.068, 13.92], [2.879, 0.58, 6.038], [3.744, 0.305, 15.56], [0.454, 6.249, 10.748], [4.71, 0.629, 8.013], [7.489, 8.835, 5.443], [5.155, 0.35, 16.436], [4.408, 0.924, 6.423], [1.446, 7.492, 10.779], [10.079, 5.519, 13.731], [7.22, 0.104, 7.5], [4.283, 5.229, 12.44], [5.75, 8.758, 8.316], [9.016, 5.047, 7.538], [2.831, 7.26, 6.482], [6.85, 6.979, 15.602], [1.977, 9.936, 11.111], [1.318, 0.357, 6.419], [1.547, 7.996, 7.209], [1.498, 3.406, 9.921], [3.604, 3.918, 13.135], [1.265, 4.928, 10.426], [7.268, 7.373, 6.124], [4.265, 6.544, 6.806], [7.598, 0.432, 13.566], [5.257, 3.793, 6.817], [1.049, 0.831, 7.956], [8.008, 7.675, 16.515], [5.643, 7.14, 6.163], [7.098, 10.354, 5.888], [4.574, 2.3, 10.529], [3.981, 8.435, 10.322], [0.276, 7.023, 7.492], [0.045, 2.486, 13.846], [3.61, 1.836, 14.875], [0.198, 3.083, 9.043], [8.124, 0.929, 5.226], [7.749, 1.972, 13.058], [5.49, 4.062, 15.833], [0.221, 1.661, 23.343], [0.222, 6.916, 23.341], [5.474, 2.814, 23.765], [6.875, 0.55, 18.994], [0.251, 2.996, 19.57], [8.975, 8.065, 23.766], [8.972, 9.5, 22.237], [9.138, 10.459, 14.739], [9.121, 6.586, 19.674], [1.966, 8.063, 23.767], [7.221, 6.917, 23.346], [7.221, 0.411, 21.757], [3.721, 0.411, 21.754], [1.972, 4.25, 22.244], [5.472, 8.065, 23.774], [8.972, 5.623, 23.715], [6.655, 6.011, 18.837], [7.225, 3.179, 18.213], [3.691, 8.779, 17.952], [5.338, 9.845, 18.25], [3.62, 3.594, 15.983], [8.76, 10.404, 18.32], [3.737, 9.636, 14.461], [7.225, 3.138, 21.95], [3.721, 5.662, 21.759], [0.224, 5.654, 21.762], [8.842, 9.13, 20.08], [0.223, 3.128, 21.952], [3.721, 6.913, 23.346], [5.468, 0.373, 23.711], [1.97, 9.498, 22.236], [8.105, 4.332, 16.266], [0.221, 8.378, 21.943], [1.974, 5.621, 23.716], [5.473, 4.254, 22.24], [4.016, 0.611, 19.053], [7.289, 2.272, 19.942], [8.484, 5.389, 13.561], [5.471, 9.502, 22.242], [8.975, 4.252, 22.243], [7.334, 7.546, 19.876], [5.655, 8.727, 20.01], [8.829, 3.861, 20.148], [6.909, 5.107, 14.805], [3.721, 3.24, 17.897], [1.969, 2.81, 23.773], [5.442, 3.128, 20.227], [3.722, 3.136, 21.955], [2.035, 3.906, 20.147], [1.857, 9.019, 20.125], [2.197, 10.174, 18.409], [5.823, 5.369, 13.037], [8.97, 0.371, 23.71], [3.722, 8.385, 21.957], [0.221, 0.404, 21.758], [7.382, 8.568, 17.832], [1.626, 1.542, 19.167], [7.22, 5.664, 21.762], [0.187, 6.436, 14.884], [0.16, 7.98, 19.595], [8.972, 2.813, 23.77], [5.47, 5.623, 23.714], [2.413, 5.1, 16.194], [7.222, 1.667, 23.339], [3.558, 2.484, 19.677], [7.221, 8.385, 21.955], [1.97, 0.368, 23.708], [3.72, 1.663, 23.34], [8.337, 4.964, 18.296], [1.199, 6.848, 18.357], [8.83, 8.736, 15.629], [9.292, 1.497, 19.361], [0.447, 0.631, 11.624], [0.634, 5.739, 16.817], [7.451, 5.086, 11.012], [9.617, 6.44, 9.737], [3.214, 2.032, 12.73], [2.411, 0.218, 16.504], [10.291, 9.964, 13.217], [7.171, 2.508, 16.33], [1.736, 8.207, 13.674], [5.474, 8.596, 12.906], [9.97, 1.775, 15.15], [3.693, 6.465, 19.076], [8.2, 0.73, 16.586], [1.751, 2.333, 11.078], [9.041, 6.584, 17.111], [10.378, 4.197, 18.03], [4.841, 0.683, 12.371]]}, "structure_after_r2SCAN": {"cell_angstrom": [10.5, 10.5, 29.0], "elements": "O O O O O O Si O O O O Si O Si O O O O O O Si Si O O O Si O O Si Si O O Si O O O Si Si O O O Si O Si O Si O O O O O Si Si Si O O Si Si O Si O Si O Si O O O Si O O O Si O Hf Hf O O Hf O Hf Hf O O Hf O O Hf O O O O O Hf Hf Hf O O O O O O Hf O Hf O O O Hf O Hf O Hf Hf Hf O O Hf O O O O O O Hf O O O O O O O O Hf O O O Hf Hf O O Hf Hf O O O Sc Sc Ba O Sc O O Sc Ba Ba O Ba O O O O O", "tags": "011100101001001010101011100101000010110010110100011001110010010011011101122211221122222221111111222122221222111221111121211112221121122121222111111111111111111111", "positions_angstrom": [[5.513, 0.102, 5.539], [9.285, 2.09, 12.586], [10.347, 6.035, 12.23], [6.226, 7.141, 10.426], [1.048, 9.253, 6.303], [4.401, 6.578, 8.428], [4.286, 3.56, 9.644], [0.268, 1.223, 5.498], [6.902, 2.158, 11.573], [9.171, 1.807, 7.484], [7.974, 6.078, 5.37], [5.625, 1.22, 11.139], [6.774, 4.021, 6.348], [9.333, 6.546, 8.112], [1.226, 1.475, 13.297], [2.059, 8.61, 8.617], [-0.2, 9.11, 17.997], [5.366, 3.629, 8.43], [9.815, 0.738, 9.925], [2.837, 3.448, 8.99], [5.136, 7.67, 9.408], [8.251, 4.642, 6.149], [4.464, 4.709, 10.777], [7.1, 2.707, 14.125], [3.458, 6.441, 12.685], [6.03, 10.327, 8.554], [4.247, 4.987, 6.386], [6.27, 0.158, 10.101], [10.263, 1.562, 8.637], [2.354, 8.669, 10.195], [8.074, 7.434, 7.557], [4.642, 2.486, 6.131], [9.298, 1.867, 5.864], [9.106, 3.44, 5.427], [0.206, 3.874, 13.875], [2.879, 0.58, 6.038], [3.48, 0.013, 15.413], [0.424, 6.217, 10.741], [4.71, 0.629, 8.013], [7.489, 8.835, 5.443], [4.861, -0.054, 16.309], [4.408, 0.924, 6.423], [1.367, 7.502, 10.8], [9.945, 5.304, 13.651], [7.22, 0.104, 7.5], [4.183, 5.056, 12.426], [5.75, 8.758, 8.316], [9.016, 5.047, 7.538], [2.831, 7.26, 6.482], [6.689, 6.724, 15.413], [1.986, 9.943, 11.076], [1.318, 0.357, 6.419], [1.547, 7.996, 7.209], [1.495, 3.394, 9.916], [3.538, 3.719, 13.115], [1.278, 4.93, 10.386], [7.268, 7.373, 6.124], [4.265, 6.544, 6.806], [7.547, 0.244, 13.41], [5.257, 3.793, 6.817], [1.049, 0.831, 7.956], [7.807, 7.396, 16.378], [5.643, 7.14, 6.163], [7.098, 10.354, 5.888], [4.537, 2.186, 10.455], [3.956, 8.379, 10.336], [0.276, 7.023, 7.492], [-0.056, 2.292, 13.795], [3.404, 1.574, 14.811], [0.193, 3.08, 9.037], [8.124, 0.929, 5.226], [7.692, 1.8, 12.956], [5.324, 3.819, 15.696], [-0.133, 1.124, 23.18], [-0.132, 6.378, 23.178], [5.12, 2.277, 23.602], [6.539, 0.165, 18.801], [-0.081, 2.567, 19.405], [8.621, 7.528, 23.603], [8.618, 8.964, 22.074], [9.023, 10.224, 14.646], [8.773, 6.168, 19.598], [1.612, 7.526, 23.604], [6.867, 6.38, 23.183], [6.867, -0.126, 21.594], [3.366, -0.126, 21.592], [1.617, 3.713, 22.082], [5.118, 7.528, 23.611], [8.618, 5.086, 23.552], [6.346, 5.661, 18.632], [6.908, 2.859, 18.062], [3.353, 8.372, 17.761], [4.989, 9.446, 18.099], [3.448, 3.357, 15.832], [8.435, 10.023, 18.149], [3.534, 9.449, 14.218], [6.871, 2.6, 21.787], [3.367, 5.126, 21.596], [-0.13, 5.117, 21.599], [8.505, 8.718, 19.905], [-0.131, 2.591, 21.789], [3.367, 6.376, 23.183], [5.114, -0.164, 23.548], [1.616, 8.961, 22.073], [7.946, 4.05, 16.167], [-0.133, 7.841, 21.78], [1.62, 5.084, 23.553], [5.119, 3.717, 22.077], [3.655, 0.195, 18.885], [6.946, 1.877, 19.749], [8.369, 5.099, 13.421], [5.117, 8.965, 22.079], [8.621, 3.715, 22.08], [7.004, 7.177, 19.694], [5.294, 8.303, 19.849], [8.496, 3.433, 19.992], [6.776, 4.84, 14.69], [3.468, 2.841, 17.704], [1.615, 2.273, 23.61], [5.092, 2.72, 20.048], [3.368, 2.599, 21.792], [1.698, 3.448, 19.982], [1.515, 8.592, 19.948], [1.854, 9.758, 18.213], [5.732, 5.208, 12.961], [8.616, -0.166, 23.547], [3.368, 7.848, 21.794], [-0.133, -0.133, 21.595], [7.079, 8.237, 17.664], [1.282, 1.134, 18.926], [6.866, 5.127, 21.599], [-0.051, 6.212, 14.852], [-0.184, 7.576, 19.429], [8.618, 2.276, 23.607], [5.116, 5.086, 23.551], [2.183, 4.8, 16.126], [6.868, 1.13, 23.176], [3.215, 2.079, 19.469], [6.866, 7.848, 21.792], [1.616, -0.169, 23.545], [3.366, 1.126, 23.178], [8.06, 4.625, 18.203], [0.897, 6.423, 18.269], [8.63, 8.502, 15.536], [8.948, 1.082, 19.225], [0.368, 0.495, 11.59], [0.363, 5.348, 16.712], [7.362, 4.986, 10.909], [9.596, 6.422, 9.733], [3.119, 1.829, 12.656], [2.11, -0.193, 16.29], [10.19, 9.764, 13.13], [6.989, 2.241, 16.19], [1.587, 7.952, 13.735], [5.403, 8.414, 12.88], [9.828, 1.559, 15.069], [3.381, 6.093, 18.981], [7.993, 0.469, 16.434], [1.707, 2.306, 11.064], [8.799, 6.314, 17.049], [10.081, 3.817, 17.91], [4.816, 0.599, 12.349]]}, "run_times": ["melt and quench of 2 cells with the learned potential PET-MAD, 64 runs (162 atoms): 1,989 to 7,762 s each on 4 vCPUs (AMD EPYC, Intel Xeon).", "r²SCAN relaxation, 128 runs (162 atoms): 109 to 644 s each on 16 vCPUs (AMD EPYC, Intel Xeon).", "HSE06 single point, 4 runs (162 atoms): 524 to 730 s each on 16 vCPUs (AMD EPYC)."]}